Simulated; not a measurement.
{"formula": "SrLaAu", "space_group": "Cmcm", "property": "orbital make-up of the electronic states", "method": {"name": "r²SCAN, with Löwdin's projections of the states", "program": "our DFT code", "known_error": "In our tests on 61 crystals, our DFT code and VASP agreed within 0.05 eV on a centre and 1 point on a share nine times in ten, but another choice of orbitals often changes a share by 10 to 60% of itself, and typically moves a centre by 0.1 eV, or by 0.3 for an early metal's d and 0.7 for a metal's p."}, "notes": ["Our DFT code projects the states on free atoms' orbitals, made orthogonal by Löwdin's method, and our own script averages over energy, so counts and shares are approximate.", "A shell's centre is the mean energy of the middle 80% of its filled states, over all its element's atoms, and its marks are the means around their 10% and 90% points. Its count includes its share of the bonds, so a formally empty shell has one too.", "Energies are from the Fermi level, and states are counted down to −12 eV, or −17 for La 5d. A shell may have gaps between its marks, so its centre is a mean and needn't be a level. Weight in a distant band can pull a mark far out, and the centre too.", "Densities of states are of both spins, and are converged to about 5%, except beside narrow peaks and in dips. Those at the Fermi level are averaged over about 0.1 eV, so beside a steep edge they take in its tail.", "The rest of the states lies in shells that aren't named, such as most elements' outer s, or in no orbital, as between the atoms. Most metals' empty p shells aren't projected on, so their neighbours' counts and shares take in part of that weight.", "The empty d shell of Sr is projected on for the shares, and not for the counts.", "The d shells of Sr and La are wide enough to take in part of the neighbours' states, so their weight in the filled states and at the Fermi level can be too high.", "The f shell of La is empty in the free atom, so its count is mixed in from other states, and its weight in the filled states and at the Fermi level depends much on the projection.", "These states are calculated without spin–orbit coupling, which would split Au 5d."], "structure": {"cell": {"a": 3.811, "b": 17.849, "c": 5.633}, "sites": [["Sr", "4c", 0, 0.0696, 0.25], ["La", "4c", 0, 0.7799, 0.25], ["Au", "4c", 0, 0.4151, 0.25]], "relaxed_in": "r²SCAN", "starting_structure": "a calculated one from the Alexandria database"}, "values": {"filled_shells": {"La 5d": {"electrons_per_atom": 2.6, "centre_eV": -0.98, "lower_mark_eV": -4.1, "upper_mark_eV": -0.1}, "La 4f": {"electrons_per_atom": 0.1, "centre_eV": -1.28, "lower_mark_eV": -4.6, "upper_mark_eV": -0.1}, "Au 5d": {"electrons_per_atom": 9.7, "centre_eV": -4.55, "lower_mark_eV": -4.8, "upper_mark_eV": -4.2}}, "states_at_the_fermi_level_per_eV_per_atom": 0.93, "mean_states_per_eV_per_atom_in_ranges_from_the_fermi_level": {"−1.5 to 0 eV": 0.83, "−0.3 to 0 eV": 1.09, "0 to 0.3 eV": 0.66, "0 to 1.5 eV": 0.92}, "shares_at_the_fermi_level_percent": {"La 5d": 54, "Sr 4d": 21, "La 4f": 4, "Au 5d": 3, "the rest": 19}, "states_at_the_fermi_level_per_eV_per_atom_of_its_element": {"Sr 4d": 0.58, "La 5d": 1.5, "La 4f": 0.1, "Au 5d": 0.082}}, "ground_state": {"method": "r²SCAN", "program": "our DFT code", "energy_above_hull_meV_per_atom": 96, "magnetic_order": "none"}, "notes_on_the_results": {"notes": ["Within 1.5 eV of the Fermi level the density of states, per eV and atom and averaged over about 0.1 eV, is highest (1.63) at the upper end of that range. Within 1.5 eV of the Fermi level it is lowest (0.36) at the lower end of that range."]}, "run_times": {"this_property": ["Our DFT code, r²SCAN single point with density of states, 2 runs (6 atoms, 700 k-points, 3,888-point k-mesh for the density of states): 36 to 38 s each on 16 vCPUs (AMD EPYC).", "Of these, the runs added for the analysis of the shells (methods run: r²SCAN) used 9.6 vCPU-minutes.", "Of these, the runs added for the analysis of the Fermi level (methods run: r²SCAN) used 10 vCPU-minutes.", "A calculation may also rest on runs that weren't added for it."]}}